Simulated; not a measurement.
{"formula": "Ag2SO4", "space_group": "Fddd", "property": "point defect", "of": {"defect": "interstitial H"}, "method": {"name": "r²SCAN supercell at one k-point, searched from several starting structures in PBEsol, corrected for its size, and set against HSE06's band edges", "program": "VASP 6.6.1, with our DFT code for the band edges and the permittivity, and pydefect 0.10.1 for the correction", "known_error": "This sort of defect wasn't checked systematically, but donors' levels deeper than 0.1 eV were 0.4 eV from measured ones on average, and anion vacancies' 0.6 eV; formation energies were 0.5 eV off for Schottky and Frenkel pairs, nearly all in halides, and a like calculation of neutral oxygen vacancies was 0.8 eV off."}, "notes": ["Charges from +1 to −1 were calculated, in a supercell of 56 atoms whose images lie 10.0 Å apart. There, at one mean-value k-point, away from Γ, VASP relaxed twelve defect structures with PBEsol, and then, with r²SCAN, the best at each charge that the defect held. A relaxation stops, often at its first step in the second functional, once it is predicted to gain under 4 meV more in the first or 8 meV in the second, and that gain is counted. One that runs out of steps may have up to 50 meV left. The size correction (after Kumagai and Oba) uses a static permittivity of 6.1 to 15.6 by axis.", "Only its likeliest places were calculated, so a lower one may have been missed. Only the nearest neighbours are listed, so longer bonds may be left out.", "The remaining notes are on the crystal's structure and ground state.", "r²SCAN puts Cu's and Ag's filled d levels too high, so such a compound's gap is typically 0.8 to 1.5 eV too narrow, and can close."], "caution": "Some of these results are doubtful; see the notes after them.", "structure": {"origin_choice": 2, "cell": {"a": 5.573, "b": 10.963, "c": 12.541}, "sites": [["Ag", "16f", 0.125, 0.4263, 0.125], ["S", "8a", 0.125, 0.125, 0.125], ["O", "32h", 0.0267, 0.2955, 0.4436]], "relaxed_in": "r²SCAN", "starting_structure": "a measured one from the Crystallography Open Database"}, "values": {"stable_charges": null, "transition_levels": null, "formation_energy_with_fermi_level_at_valence_band_top_eV": null, "formation_energy_with_fermi_level_in_mid_gap_eV": null}, "ground_state": {"method": "r²SCAN", "program": "our DFT code", "energy_above_hull_meV_per_atom": 0, "magnetic_order": "none"}, "notes_on_the_results": {"notes": ["The band edges are HSE06's, by our DFT code, 3.0 eV apart. Aligned by the mean electrostatic potential, HSE06's valence-band top lies 0.88 eV below r²SCAN's, and its conduction-band bottom 0.49 eV above r²SCAN's, whose gap is 1.64 eV with the supercell's settings. Unless it is said below, a deep level stays put while those edges move, so its depth changes by that edge's shift.", "The defect's levels aren't settled, since at a charge of −1 the whole cell rearranged. Started from the same rearrangement, the perfect supercell gains nothing that matters in PBEsol, so the rearrangement is the defect's own, and reaches too far for this cell.", "The study goes on without counting those runs of the defect, so none of the numbers below is settled. As the Fermi level rises through the gap, the defect's charge goes from +1 to 0. (+1/0) is shallow: no deeper state of its electron was found, and a hydrogen-like model with a calculated band mass of 0.47 free-electron masses binds it by roughly 0.063 eV.", "At a charge of +1, it has 1 O at 1.08 Å.", "Formation energy, not settled: 1.27 eV with the Fermi level in mid-gap (−0.24 eV at the valence-band top and 2.71 eV at the conduction-band bottom), under the conditions of growth that favour the defect most, with a chemical potential, counted from the element at 0 K, of −1.05 eV for H, in equilibrium with solid Ag₃SO₄ from our own calculations and solid Ag₂(H₂SO₄)(HSO₄)₂ from the Materials Project. Steam and other gaseous compounds are counted only as solids at 0 K, so in a crystal that hydrogen reduces easily the true energy is higher. Where the energy is below zero, the defect would form until it had moved the Fermi level. From H₂ gas at 1000 K and 1 bar, whatever else that would form, H⁺ costs −0.58 eV with the Fermi level at the valence-band top.", "At a charge of −1 at least one starting structure didn't settle, or rearranged the whole cell, and is left out.", "These further numbers aren't settled. Another state at a charge of −1 isn't counted, since the whole cell rearranged. If it is counted, then by r²SCAN's own states, at +1, 0 and −1, (+1/−1) lies 0.88 eV below the conduction-band bottom.", "The remaining notes are on the crystal's structure and ground state.", "Its cell's b ends 7% longer than in the measured structure from which it began, which is beyond the usual error."]}, "run_times": {"this_property": ["Our DFT code, r²SCAN single point (14 atoms, 4×4×4 k-mesh): 10 s on 4 vCPUs (AMD EPYC).", "Our DFT code, HSE06 single point with band energies (14 atoms, 4×4×4 k-mesh, bands at 1 k-point): 40 s on 16 vCPUs (AMD EPYC).", "Our DFT code, r²SCAN single point with band energies (14 atoms, 162 k-points, bands at 4 k-points): 15 s on 4 vCPUs (AMD EPYC).", "Our DFT code, r²SCAN DFPT Γ-point phonons, permittivity and Born charges with their ground state (14 atoms, 96 k-points, further k-points of its own for the field's response): 38 s on 16 vCPUs (AMD EPYC).", "pydefect, finite-size charge corrections, 13 runs: 2 to 3 s each on 4 vCPUs (Intel Xeon), summing to 27 s.", "Its runs, timed or not, include those on the perfect crystal, and any on an element, but not those behind its hull of competing phases."]}}